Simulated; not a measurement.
{"molecule": "V(O)Me3", "what": "The cross section and rate for the ionisation of trimethyloxovanadium by electrons, with its polarisability, in the gas", "formula": "C3H9OV", "ligands": {"Me": "methyl"}, "about": "Each species is calculated as one molecule in vacuum, in its lowest form found. Molecules are chosen to fill series, and some have never been made.", "series": ["The ions of M(O)Me3, in the gas", "The ions of V(O)X3, in the gas", "The ions of V(O)Meₙ, in the gas"], "method": {"structure": "The lowest form found of the neutral, a singlet, from starts that the learned potential OrbMol-v2 proposed. It was relaxed in ωB97X-D3(BJ), in PySCF.", "cross_section": "The binary-encounter-Bethe (BEB) model of Kim and Rudd (Phys. Rev. A 50, 3954), a formula with no fitted constant, on the binding and kinetic energies of Hartree–Fock orbitals from PySCF 2.15.1. Those are in def2-TZVP. The level with the largest share (81%) of the orbital that ωB97X-D3(BJ)'s ion lacks is moved to ωB97M-V's vertical ionisation energy, as is any that lies above that, and the others keep Hartree–Fock's energies, which are often too deep. The rates depend strongly on those levels, so they're rougher than the peak. It's the total over all the ions that a collision gives, but leaves out excitation followed by autoionisation. Orbitals of like energies are listed together. Atoms beyond Ne have that basis uncontracted, and SBKJC core potentials, after Huo and Kim (Chem. Phys. Lett. 319, 576). Ionisation from those cores is left out.", "on_G₀W₀'s_levels": "The same sum, on ωB97X-D3(BJ)'s orbitals in that basis, with their binding energies from PySCF's G₀W₀ (density-fitted, by analytic continuation), and with no level moved. Each estimates a band of the photoelectron spectrum, without spin–orbit coupling, though beyond about 20 eV a real band often breaks up into satellites. Levels that DFT puts deeper than 40 eV only keep DFT's energies, and are marked so. A level's make-up is Löwdin's, in the free atoms' orbitals.", "dipole_and_polarisability": "ωB97M-V without its VV10 term, in PySCF, with all electrons in x2c-TZVPPall and diffuse functions. The polarisability is the electronic part alone, from the dipole in small static fields."}, "checks_against_measurements": ["On 1 measured peak cross section of a transition metal's compound, BEB on Hartree–Fock's levels is off by 0.30 Å² (2.0%), but that is too few to judge. BEB on G₀W₀'s levels is off by 9.7%.", "The rates, and the cross sections away from the peak, aren't checked.", "On 23 measured first photoelectron bands of transition metals' compounds (mostly closed shells), G₀W₀ is off by a mean of 0.25 eV (2.6%) and at most 0.7 eV, which passes the limit of 5% that was set beforehand. Their deeper levels aren't checked.", "On 16 measured polarisabilities (of hydrides, halides, three metallocenes and OsO4), ωB97M-V is off by a mean of 0.31 Å³ (3.6%), which passes the limit of 6% that was set beforehand, as do its trends. It had no case like this one, so this counts as unchecked."], "doubts": ["Some of these results are doubtful; see the notes after them."], "vertical_ionisation_energy_eV": {"ωB97M-V": 10.27, "PBE0-D3(BJ)": 10.01, "r²SCAN-D4": 9.83, "B2GP-PLYP-D3(BJ)": 10.32, "CCSD(T)": 10.15}, "Hartree–Fock_orbitals_[binding_eV,kinetic_eV,electrons]": [[11.7, 51.1, 4, "moved to the ionisation energy"], [11.8, 30.8, 2], [13.6, 58.6, 4], [14.4, 74.9, 2], [14.8, 26.4, 2], [15.4, 28.3, 8], [15.7, 31.4, 2], [25.3, 34.1, 6], [33.1, 86.0, 2], [59.0, 75.2, 6], [91.8, 41.6, 2], [305.2, 435.9, 6], [559.5, 794.6, 2]], "BEB_cross_section_Å²": {"12 eV": 0.337, "15 eV": 1.31, "20 eV": 4.35, "30 eV": 8.74, "50 eV": 12.5, "70 eV": 13.5, "100 eV": 13.4, "200 eV": 10.9, "500 eV": 6.56, "1000 eV": 4.02}, "its_peak": {"eV": 80, "Å²": 13.6}, "BEB_rate_coefficient_for_Maxwellian_electrons_m³_per_s": {"kT = 2 eV": {"value": 2.2e-16, "with_the_methods'_highest_and_lowest_ionisation_energies": [2.2e-16, 2.7e-16]}, "kT = 3 eV": {"value": 2.1e-15, "with_the_methods'_highest_and_lowest_ionisation_energies": [2e-15, 2.3e-15]}, "kT = 5 eV": {"value": 1.5e-14, "with_the_methods'_highest_and_lowest_ionisation_energies": [1.5e-14, 1.6e-14]}, "kT = 10 eV": {"value": 8.6e-14, "with_the_methods'_highest_and_lowest_ionisation_energies": [8.6e-14, 8.9e-14]}}, "on_G₀W₀'s_levels": {"G₀W₀_levels_[binding_eV,kinetic_eV,electrons,make-up]": [[10.3, 56.2, 4, "58% C 2p, 26% V 3d"], [10.8, 32.1, 2, "73% C 2p"], [12.3, 62.4, 4, "59% O 2p, 20% V 3d"], [12.5, 80.5, 2, "62% O 2p, 20% V 3d"], [13.8, 27.0, 2, "59% C 2p, 39% H 1s"], [14.3, 29.7, 10, "53% C 2p, 33% H 1s"], [21.9, 34.9, 6, "53% C 2s, 40% H 1s"], [27.6, 87.9, 2, "83% O 2s"], [50.1, 73.9, 6, "97% V 3p", "DFT's"], [77.6, 40.9, 2, "95% V 3s", "DFT's"], [279.2, 435.5, 6, "99% C 1s", "DFT's"], [523.2, 793.8, 2, "100% O 1s", "DFT's"]], "BEB_cross_section_Å²": {"12 eV": 0.423, "15 eV": 1.93, "20 eV": 5.44, "30 eV": 10.3, "50 eV": 14.3, "70 eV": 15.2, "100 eV": 15.0, "200 eV": 12.1, "500 eV": 7.27, "1000 eV": 4.44}, "its_peak": {"eV": 77, "Å²": 15.3}, "BEB_rate_coefficient_for_Maxwellian_electrons_m³_per_s": {"kT = 2 eV": 2.9e-16, "kT = 3 eV": 2.7e-15, "kT = 5 eV": 1.9e-14, "kT = 10 eV": 1e-13}, "agreement": "Its first level, at 10.34 eV, is 1% above ωB97M-V's vertical ionisation energy. Its peak is 13% above that on Hartree–Fock's levels, and its rate at kT = 3 eV is 30% above theirs."}, "in_ωB97M-V": {"dipole_moment_D": 2.29, "mean_polarisability_Å³": 12.4}, "atoms_in_ωB97X-D3(BJ)_Å": "V 0.000 0.000 0.000; O -0.885 -1.237 -0.303; C -0.335 0.537 1.900; H -1.399 0.792 2.034; H 0.293 1.415 2.130; H -0.081 -0.295 2.576; C 1.910 -0.535 -0.275; H 2.169 -1.363 0.405; H 2.061 -0.868 -1.315; H 2.551 0.339 -0.063; C -0.533 1.455 -1.268; H 0.087 2.344 -1.058; H -0.372 1.124 -2.307; H -1.598 1.701 -1.133", "notes_on_the_results": {"doubts": ["In the reference determinant of B2GP-PLYP-D3(BJ), V(O)Me3⁺ at the neutral's structure is a mixture of spins (⟨S²⟩ is 0.98, against 0.75 for a pure doublet), which makes B2GP-PLYP-D3(BJ) less sure."]}, "run_times": ["ωB97X-D3(BJ) relaxations of a neutral species, with its vibrations, and its single points in four functionals and with spin–orbit coupling, and its ions at that structure, its Hartree–Fock orbitals and its dipole in small fields, in PySCF (14 atoms): 1,179 s on 4 vCPUs (AMD EPYC).", "ωB97X-D3(BJ) single points of a neutral and its cation, with the neutral's Hartree–Fock orbitals and G0W0 levels, in PySCF (14 atoms): 102 s on 4 vCPUs (AMD EPYC)."]}